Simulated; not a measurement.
{"formula": "LiScOS", "space_group": "P2_1/c", "property": "electric field gradients and quadrupole couplings", "method": {"name": "r²SCAN", "program": "dft", "known_error": "In our tests on 74 crystals, 83 quadrupole couplings of various elements lay typically 10% from the measured ones, and within 25% four times in five, though small ones can be far off."}, "notes": ["The gradients are for atoms at rest. Vzz is the tensor's principal value of largest size. A coupling is the size of eQVzz/h, for the isotope's tabulated quadrupole moment Q (Stone, IAEA, INDC(NDS)-0833, 2021).", "The remaining notes are on the crystal's structure and ground state.", "The gap in r²SCAN is typically 20 to 30% too narrow, by our tests."], "caution": "Some of these results are doubtful; see the notes after them.", "values": {"sites": {"Li": {"Vzz_1e21_V_per_m2": 0.22, "asymmetry": 0.95, "isotope": "7Li", "quadrupole_coupling_size_MHz": 0.212, "highest_NQR_line_MHz": 0.121}, "Sc": {"Vzz_1e21_V_per_m2": -5.04, "asymmetry": 0.75, "Vzz_axis": "at 64° to its shortest bond (to O)", "isotope": "45Sc", "quadrupole_coupling_size_MHz": 26.8, "highest_NQR_line_MHz": 5.39}, "O": {"Vzz_1e21_V_per_m2": -0.67, "asymmetry": 0.91, "isotope": "17O", "quadrupole_coupling_size_MHz": 0.417, "highest_NQR_line_MHz": 0.112}, "S": {"Vzz_1e21_V_per_m2": -1.52, "asymmetry": 0.81, "isotope": "33S", "quadrupole_coupling_size_MHz": 2.54, "highest_NQR_line_MHz": 1.4}}}, "structure": {"cell": {"a": 6.072, "b": 6.709, "c": 5.939, "beta": 100.35}, "sites": [["Li", "4e", 0.0785, 0.2403, 0.4151], ["Sc", "4e", 0.4785, 0.6229, 0.2744], ["O", "4e", 0.3687, 0.1483, 0.8882], ["S", "4e", 0.212, 0.6003, 0.864]], "relaxed_in": "r²SCAN", "starting_structure": "a calculated one from the Open Quantum Materials Database"}, "ground_state": {"method": "r²SCAN", "program": "dft", "energy_above_hull_meV_per_atom": 65, "magnetic_order": "none"}, "notes_on_the_results": {"notes": ["Where the asymmetry is near 1, Vzz's sign and axis say little."]}, "run_times": {"this_property": ["r²SCAN single point with electric field gradients (16 atoms, 160 k-points): 11 s on 16 vCPUs (Intel Xeon)."]}}